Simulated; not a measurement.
{"formula": "Zr2Ni9Cu", "space_group": "P4/mmm", "property": "electric field gradients and quadrupole couplings", "method": {"name": "r²SCAN", "program": "our DFT code", "known_error": "In our tests on 74 crystals, none a known magnet or with a U, 83 quadrupole couplings lay typically 10% from the measured ones, but small ones can be far off, and in four salts with nearly degenerate d orbitals Fe's Mössbauer splittings were mostly 1.6 to 3 times too large."}, "notes": ["The gradients are for atoms at rest. Vzz is the tensor's principal value of largest size. A coupling is the size of eQVzz/h, for the isotope's tabulated quadrupole moment Q (Stone, IAEA, INDC(NDS)-0833, 2021). A site's number counts its element's sites in the structure's order.", "The gradient at Ni1, Ni2, Ni3 and Ni4 is less sure than the known error says. In our repeats of gradients over 0.3 × 10²¹ V/m² that passed our other checks, our DFT code's and VASP's sizes differed by over a quarter at 17 of 48 sites of Ni and 12 of 44 of Ir, against 4% of all others.", "The gradients are those of the magnetic state, whose order, uneven filling of the orbitals or slight distortion can give a site a gradient or an asymmetry that the structure's symmetry forbids. Where it makes a site's atoms differ, the largest is given. An NQR line leaves out the hyperfine field of that order, which would split it.", "The remaining notes are on the crystal's structure and ground state.", "r²SCAN can give a metal moments that are too large, or that the real one lacks, and can choose the wrong order."], "caution": "Some of these results are doubtful; see the notes after them.", "values": {"sites": {"Zr": {"Vzz_1e21_V_per_m2": null}, "Ni1": {"Vzz_1e21_V_per_m2": 2.21, "asymmetry": 0.0, "isotope": "61Ni", "quadrupole_coupling_size_MHz": 8.64, "highest_NQR_line_MHz": 4.32}, "Ni2": {"Vzz_1e21_V_per_m2": -3.14, "asymmetry": 0.45, "isotope": "61Ni", "quadrupole_coupling_size_MHz": 12.3, "highest_NQR_line_MHz": 6.35}, "Ni3": {"Vzz_1e21_V_per_m2": -4.2, "asymmetry": 0.0, "isotope": "61Ni", "quadrupole_coupling_size_MHz": 16.4, "highest_NQR_line_MHz": 8.22}, "Ni4": {"Vzz_1e21_V_per_m2": 0.26, "asymmetry": 0.42, "isotope": "61Ni", "quadrupole_coupling_size_MHz": 1.03, "highest_NQR_line_MHz": 0.53}, "Cu": {"Vzz_1e21_V_per_m2": 0.44, "asymmetry": 0.0, "Vzz_axis": "along c", "isotope": "63Cu", "quadrupole_coupling_size_MHz": 2.35, "highest_NQR_line_MHz": 1.17}}}, "structure": {"cell": {"a": 3.681, "c": 10.744}, "sites": [["Zr", "2g", 0, 0, 0.3235], ["Ni", "1c", 0.5, 0.5, 0], ["Ni", "2e", 0, 0.5, 0.5], ["Ni", "2h", 0.5, 0.5, 0.3283], ["Ni", "4i", 0, 0.5, 0.1522], ["Cu", "1a", 0, 0, 0]], "relaxed_in": "r²SCAN", "starting_structure": "a calculated one from the Alexandria database"}, "ground_state": {"method": "r²SCAN", "program": "our DFT code", "energy_above_hull_meV_per_atom": 83, "magnetic_order": "ferromagnetic"}, "notes_on_the_results": {"notes": ["In 10²¹ V/m², Vzz comes out as +0.14 (asymmetry 0.00) at Zr. That isn't given as a value, since it changes much with the k-points.", "By Löwdin's projections, Cu's d orbitals hold 9.76 electrons, and dxy + dx²−y² − (dxz + dyz)/2 − dz² is +0.01, with z along the axis of Vzz. These counts move charge from anions to cations, so they compare only between sites with like neighbours, and to about 0.03 electron. A positive imbalance makes Vzz more positive, but uneven p orbitals, which aren't counted, often outweigh it.", "At Ni1, Ni2, Ni3 and Ni4, a coarser mesh of k-points may change the gradient by up to a quarter, or by 0.04 × 10²¹ V/m² where it is small."]}, "run_times": {"this_property": ["Our DFT code, r²SCAN single point with electric field gradients, 2 runs (12 atoms, spin-polarised): 46 s (588 k-points) and 90 s (1,296 k-points) on 16 vCPUs (Intel Xeon).", "Our DFT code, r²SCAN single point (12 atoms, 784 k-points, spin-polarised): 28 s on 16 vCPUs (AMD EPYC).", "Together these used 44 vCPU-minutes."]}}